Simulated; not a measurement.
{"material": "amorphous As₃₄Ga₂₄Se₄₂", "nominal_atomic_percent": {"As": 34.0, "Ga": 24.0, "Se": 42.0}, "how_its_cells_were_made": "A learned potential (a NEP) cooled 6 melts of about 100 atoms (starting temperature 1200 K) at 0.7 K/ps, under 0.3 GPa, and another, PET-MAD, annealed them. VASP, in r²SCAN+rVV10 without spin, then relaxed each glass's atoms and volume at 0 K. The melts were cooled under a load, which was chosen to bring six trial glasses near their measured densities. So fast a quench leaves more disorder than a real glass has, and the composition may really crystallise or unmix.", "cell": "Number 5 of 6. One cell's values scatter about the glass's.", "atoms_in_the_cell": {"As": 34, "Ga": 24, "Se": 42}, "structure": {"method": "A learned potential's quench, last relaxed in r²SCAN+rVV10 by our DFT code.", "cubic_cell_side_angstrom": 13.678, "positions_angstrom": {"As": [[2.3, 10.65, 0.52], [2.38, 0.12, 3.12], [0.58, 11.49, 11.83], [13.41, 9.6, 6.03], [7.04, 1.1, 6.52], [1.98, 10.84, 5.94], [1.65, 12.74, 7.5], [7.58, 5.13, 10.45], [2.77, 3.12, 12.66], [12.11, 12.17, 10.84], [7.15, 5.67, 2.54], [13.2, 10.17, 3.6], [6.09, 1.41, 10.05], [8.57, 1.11, 10.35], [12.71, 9.9, 12.99], [1.37, 7.05, 12.44], [3.25, 11.49, 9.05], [5.98, 2.79, 8.01], [6.19, 13.22, 8.32], [7.42, 11.17, 10.9], [8.47, 12.6, 9.11], [11.17, 10.37, 9.09], [4.56, 9.6, 12.32], [0.79, 8.72, 0.54], [0.75, 1.78, 13.16], [5.57, 9.84, 10.1], [2.88, 8.3, 10.97], [1.43, 10.09, 9.96], [7.45, 4.75, 8.01], [5.62, 4.92, 13.49], [12.71, 3.41, 0.18], [1.34, 13.0, 1.0], [5.32, 5.94, 11.18], [3.69, 9.67, 7.29]], "Ga": [[11.43, 4.48, 10.93], [12.72, 4.16, 8.01], [2.11, 2.27, 7.41], [9.89, 13.48, 4.72], [6.65, 12.51, 12.8], [12.75, 13.38, 1.96], [5.87, 9.62, 1.8], [11.43, 5.85, 4.8], [12.77, 2.36, 4.37], [8.87, 3.21, 3.48], [10.89, 10.15, 2.81], [0.29, 7.95, 2.9], [7.23, 10.43, 5.25], [12.89, 7.96, 11.53], [6.89, 8.25, 8.75], [6.35, 13.41, 2.88], [8.5, 7.38, 3.63], [10.67, 6.41, 1.08], [1.41, 5.13, 4.96], [0.36, 1.85, 10.71], [10.3, 12.03, 12.61], [3.72, 5.98, 8.02], [3.3, 11.71, 3.99], [4.42, 1.52, 13.46]], "Se": [[3.18, 4.24, 6.37], [10.74, 12.16, 1.33], [5.61, 12.24, 4.88], [10.68, 3.55, 5.05], [11.82, 1.98, 1.87], [8.56, 7.26, 10.09], [6.84, 4.06, 4.3], [0.12, 4.34, 10.23], [8.66, 0.29, 12.68], [11.01, 6.54, 12.34], [9.53, 11.09, 4.65], [1.03, 3.33, 3.47], [8.99, 4.55, 1.33], [3.43, 4.65, 0.75], [10.9, 2.76, 12.44], [3.28, 0.45, 6.37], [12.5, 5.98, 2.57], [2.26, 7.05, 3.85], [3.85, 4.59, 9.93], [3.53, 9.84, 2.43], [6.36, 8.61, 3.99], [6.51, 2.69, 13.31], [9.49, 8.5, 1.63], [4.47, 1.21, 2.37], [8.61, 0.85, 2.87], [12.3, 8.27, 9.22], [12.36, 13.57, 4.43], [5.94, 6.6, 7.22], [13.39, 2.12, 6.95], [2.21, 7.83, 7.71], [7.17, 11.62, 1.38], [9.25, 9.98, 11.91], [12.28, 0.48, 9.6], [13.27, 5.97, 6.4], [4.42, 13.07, 12.44], [12.27, 11.4, 7.15], [5.97, 8.14, 13.65], [2.44, 1.4, 9.63], [9.87, 7.44, 5.54], [7.98, 9.95, 7.42], [10.5, 4.39, 8.76], [9.44, 0.82, 6.85]]}}, "density": {"method": "The volume that VASP's r²SCAN+rVV10 gave after the learned potential's quench.", "known_error": "It was about 4% under the measured density in 32 chalcogenide glasses and films.", "g_per_cm3": 4.89}, "thermal_conductivity": {"method": "Calculated by the harmonic theory of Allen and Feldman, in r²SCAN+rVV10 without spin, by our plane-wave PAW DFT code. That relaxed the cell's atoms again at its volume, to 0.003 eV/Å, and found its force constants by perturbation theory, at 420 eV and Γ. They were interpolated to 4×4×4 wavevectors, with the long-ranged forces of the Born charges. A mode's diffusivity sums its couplings to the others by the heat flux, and we gave that sum's delta function a Gaussian's standard deviation of 0.49 meV, which is four spacings of the lower half of the modes. The modes have Bose–Einstein statistics, and the structure is frozen at every temperature. Anharmonicity, the long free paths of sound waves, any electrons' heat and a film's interfaces are left out.", "known_error": "It usually reads low, and it failed its check on changes. For about 35 chalcogenide glasses and films at room temperature, it gave a median of about 0.75 of the measured value, and 0.6 to 1.15 for eight in ten. Most bulk selenides read about 0.7, as did Ge₂Sb₂Te₅, the best-measured film, while one laboratory's films and two Te-rich glasses mostly read high. It followed the changes among bulk Ge–Ga–Se glasses, but among like tellurides it did worse than assuming none. Other temperatures are unchecked, and many such glasses soften or crystallise below 600 K.", "at_300_k_w_per_m_k": 0.219, "along_x_y_and_z_at_300_k_w_per_m_k": [0.19, 0.233, 0.234], "by_temperature_w_per_m_k": {"100 K": 0.188, "150 K": 0.205, "200 K": 0.213, "250 K": 0.217, "300 K": 0.219, "400 K": 0.221, "500 K": 0.222, "600 K": 0.223}}, "dielectric_response": {"method": "Perturbation theory in r²SCAN+rVV10 by our DFT code, on one shifted k-point, with the ions' part from the harmonic modes at Γ. One soft mode can dominate that part in a cell.", "known_error": "These weren't checked against measurements, and defect levels in a quenched cell's gap can inflate them. In 99 chalcogenide cells the electronic constant was a median 6% above that of a method in VASP, and the static one 9%.", "electronic_dielectric_constant": 9.92, "static_dielectric_constant": 14.5, "mean_born_charges_e": {"As": 0.39, "Ga": 2.61, "Se": -1.81}}, "run_times": ["r²SCAN+rVV10 relaxation, perturbation theory with a field and Allen–Feldman sums in our DFT code (100 atoms): 2,925 s on 16 vCPUs (AMD EPYC)."]}